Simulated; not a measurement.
{"formula": "TmTaO4", "space_group": "P2/c", "property": "band gap", "method": {"name": "HSE06, without phonons or spin–orbit coupling, but for the values that name the coupling", "program": "our DFT code"}, "notes": ["HSE06's band edges were sought on its k-mesh, at points where the ground state's bands lie at or near their edges, and where its own levels pointed to a narrower gap. So a place that symmetry doesn't fix is usually taken from those bands, and is only rough.", "Real 4f levels can lie within the gap, and absorb light below it.", "Coordinates of k are in the reciprocal axes of the conventional cell.", "The remaining notes are on the crystal's structure and ground state.", "Tm is calculated as trivalent, with its 4f electrons held in the core, so their moment and levels are left out. Its PAW file is pslibrary's, regenerated with an added f projector that was set by agreement with VASP.", "The ground state's values with spin–orbit coupling are our DFT code's without it, plus the changes that VASP finds in r²SCAN, since our DFT code can't add it with our PAW files that hold 4f electrons in the core."], "structure": {"cell": {"a": 5.058, "b": 5.388, "c": 5.244, "beta": 96.21}, "sites": [["Tm", "2e", 0, 0.2339, 0.25], ["Ta", "2f", 0.5, 0.6988, 0.25], ["O", "4g", 0.2485, 0.0793, 0.5942], ["O", "4g", 0.2647, 0.437, 0.9923]], "relaxed_in": "r²SCAN", "starting_structure": "a calculated one from the Materials Project"}, "values": {"band_gap_eV": 5.72, "gap_type": "indirect", "valence_top_at": "Γ", "conduction_bottom_at": "near k = (0.34, 0.5, 0.35)", "least_direct_gap_eV": 6.12, "least_direct_gap_at": "Γ", "band_gap_with_spin_orbit_eV": 5.66, "least_direct_gap_with_spin_orbit_eV": 6.02}, "ground_state": {"method": "r²SCAN", "program": "our DFT code", "energy_above_hull_meV_per_atom": 0, "band_gap_eV": 4.6, "band_gap_with_spin_orbit_eV": 4.54, "magnetic_order_without_4f_moments": "none"}, "notes_on_the_results": {"notes": ["The gap with spin–orbit coupling is HSE06's, less the 0.06 eV that the coupling takes from the gap in VASP's r²SCAN on this structure. That is only an estimate. The least direct gap with it is estimated in the same way. The coupling can't be added in our DFT code, since our PAW files with 4f electrons in the core are only scalar-relativistic."], "on_the_method": {"known_error": "In our tests on 35 oxides of early transition metals to which it gave over 4 eV, HSE06's gap was always wider than the measured one, mostly an edge of absorption, by 1.0 eV on average."}}, "run_times": {"this_property": ["Our DFT code, HSE06 single point with band energies (12 atoms, 40 k-points, bands at 8 k-points): 44 s on 16 vCPUs (AMD EPYC)."]}}